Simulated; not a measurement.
{"formula": "AlN", "space_group": "P6_3mc", "property": "the electronic and static permittivities, Born charges and optical vibrations at Γ", "method": {"name": "the dielectric response, starting from the crystal as relaxed in r²SCANh", "program": "our DFT code", "run_in": "r²SCANh", "as_run": ["Our DFT code calculated the response to a field and the vibrations at Γ by perturbation theory in r²SCANh, for the relaxed crystal."], "by_quantity": ["birefringence: r²SCANh, of the electrons alone, at long wavelengths; in size", "refractive index: r²SCANh, of the electrons alone, at long wavelengths"], "in_general": "Perturbation theory gives the electronic permittivity and, except in most magnets, the Born charges. Where it can't take the ground state's functional, another stands in. Harmonic vibrations give the ions' part. Against measurements, r²SCAN's electronic permittivity was typically 5% off (HSE06's 2%), at worst 31% high or 66% low, and the top frequency 3%. Across 120 crystals, r²SCAN's static permittivity was typically 4% off below 20, and 21% above. Our DFT code gives the electrons' response and force constants. A repeat uses VASP. Our own scripts take slopes where runs give only forces or Berry phases, impose symmetry and sum rules, find the modes, and apply Gonze and Lee's formulas."}, "notes": ["Our DFT code calculated the response to a field and the vibrations at Γ by perturbation theory in r²SCANh, for the relaxed crystal."], "structure": {"cell": {"a": 3.101, "c": 4.965}, "sites": [["Al", "2b", "1/3", "2/3", 0], ["N", "2b", "1/3", "2/3", 0.3819]], "relaxed_in": "r²SCANh", "starting_structure": "a measured one from the Crystallography Open Database"}, "values": {"electronic_permittivity": 4.09, "static_permittivity": 8.0, "refractive_index": 2.023, "birefringence": 0.044, "lowest_optical_vibration_at_Γ_in_cm⁻¹": 253, "highest_vibration_at_Γ_without_the_longitudinal_shift_in_cm⁻¹": 750, "highest_vibration_at_Γ_with_the_longitudinal_shift_in_cm⁻¹": 937}, "notes_on_the_results": {"notes": ["Electronic permittivity ε∞, with the ions held: 4.03 in the plane of a and b and 4.21 along c, with a mean of 4.09. Well below the gap and above the vibrations, the mean gives a refractive index of 2.023, and the birefringence is 0.044, with the higher index for a field along c.", "Born charges in e, as means over directions: Al +2.58, N −2.58. For a shift and a field along c they are +2.68 and −2.68.", "Static permittivity, with the ions free and the cell held: 7.57 in the plane of a and b and 8.96 along c, with a mean of 8.03. Of the 3.94 that the ions add to the mean, 2.36 comes from the vibration at 684 cm⁻¹ (kinetic energy 66% N and 34% Al) and 1.58 from that at 626 cm⁻¹ (66% N and 34% Al). The polar vibrations' mean frequency, weighted by what each adds and taken over inverse squares, is 659 cm⁻¹.", "Optical vibrations at Γ, without the longitudinal shift, in cm⁻¹: 253 (×2), 564, 626*, 671 (×2), 684* (×2), 750. Those marked * are infrared-active. The lowest one's kinetic energy is 71% Al and 29% N, and the highest one's 100% N. With the field that a long polar wave brings, the highest frequency in any direction is 937 cm⁻¹, and that vibration's kinetic energy is 66% N and 34% Al."]}, "run_times": {"this_calculation": ["Our DFT code, r²SCANh DFPT Γ-point phonons with their ground state (4 atoms, 320 k-points): 85 s on 16 vCPUs (Intel Xeon).", "Our DFT code, r²SCANh single point (4 atoms, 75 k-points): 3 s on 16 vCPUs (Intel Xeon).", "Our DFT code, r²SCANh DFPT permittivity and Born charges with their ground state, 2 runs (4 atoms): 12 s (75 k-points) and 65 s (320 k-points) on 16 vCPUs (Intel Xeon).", "Together these used 44 vCPU-minutes."]}}